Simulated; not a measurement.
{"formula": "GdY15O24", "space_group": "C2", "property": "infrared spectrum", "method": {"name": "r²SCAN, from the harmonic vibrations at Γ and the Born charges, with those charges from Berry phases, and with the electronic permittivity in HSE06", "program": "dft", "known_error": "In our tests of r²SCAN on 200 measured infrared and Raman lines of 41 crystals, half of the frequencies were within 1.6% and nine in ten within 7%, soft ones worst, but no intensity was compared with a measurement; none of those tests was on a magnet."}, "notes": ["In our tests HSE06's electronic permittivity was 5% below the measured one in MnO, and 7 to 25% below PBEsol+U's in four oxides.", "By symmetry, the optical modes are 57A + 60B, seen in both Raman and infrared spectra.", "Only a few kinds of bond are examined in naming a mode's motion, so it may also stretch others.", "The lines are at their harmonic, transverse frequencies. Stability away from Γ wasn't calculated. Intensities are areas, averaged over directions and for a mole of the formula as it's written. A relative one has the largest as 100. Brackets give the direction of the field that is absorbed. Only the main shares of the kinetic energy are given.", "The remaining notes are on the crystal's structure and ground state.", "The gap in r²SCAN is typically 20 to 30% too narrow, by our tests.", "r²SCAN can choose the wrong magnetic order, or give one to a crystal that really has none."], "caution": "Some of these results are doubtful; see the notes after them.", "values": {"infrared_active_lines": 117, "strongest_line_cm-1": 359, "its_intensity_km_per_mol": 4124, "total_intensity_km_per_mol": 33579, "highest_polar_longitudinal_frequency_cm-1": 630, "lines": [{"frequency_cm-1": 108, "symmetry": "B (⊥ b)", "relative_intensity": 0, "raman_active": true, "kinetic_energy": "Gd 48%, Y 45%"}, {"frequency_cm-1": 108, "symmetry": "A (∥ b)", "relative_intensity": 0, "raman_active": true, "kinetic_energy": "Y 75%, Gd 19%"}, {"frequency_cm-1": 117, "symmetry": "B (⊥ b)", "relative_intensity": 0, "raman_active": true, "kinetic_energy": "Y 65%, Gd 27%"}, {"frequency_cm-1": 119, "symmetry": "A (∥ b)", "relative_intensity": 0, "raman_active": true, "kinetic_energy": "Y 89%"}, {"frequency_cm-1": 119, "symmetry": "A (∥ b)", "relative_intensity": 0, "raman_active": true, "kinetic_energy": "Y 63%, Gd 30%"}, {"frequency_cm-1": 119, "symmetry": "B (⊥ b)", "relative_intensity": 0, "raman_active": true, "kinetic_energy": "Y 76%, Gd 16%"}, {"frequency_cm-1": 126, "symmetry": "B (⊥ b)", "relative_intensity": 0, "raman_active": true, "kinetic_energy": "Y 84%"}, {"frequency_cm-1": 129, "symmetry": "A (∥ b)", "relative_intensity": 0, "raman_active": true, "kinetic_energy": "Y 92%"}, {"frequency_cm-1": 129, "symmetry": "A (∥ b)", "relative_intensity": 0, "raman_active": true, "kinetic_energy": "Y 91%"}, {"frequency_cm-1": 132, "symmetry": "B (⊥ b)", "relative_intensity": 0, "raman_active": true, "kinetic_energy": "Y 88%"}, {"frequency_cm-1": 133, "symmetry": "A (∥ b)", "relative_intensity": 0, "raman_active": true, "kinetic_energy": "Y 90%"}, {"frequency_cm-1": 135, "symmetry": "B (⊥ b)", "relative_intensity": 0, "raman_active": true, "kinetic_energy": "Y 92%"}, {"frequency_cm-1": 151, "symmetry": "B (⊥ b)", "relative_intensity": 0, "raman_active": true, "kinetic_energy": "Y 86%"}, {"frequency_cm-1": 153, "symmetry": "B (⊥ b)", "relative_intensity": 0, "raman_active": true, "kinetic_energy": "Y 91%"}, {"frequency_cm-1": 153, "symmetry": "A (∥ b)", "relative_intensity": 0, "raman_active": true, "kinetic_energy": "Y 81%"}, {"frequency_cm-1": 154, "symmetry": "A (∥ b)", "relative_intensity": 0, "raman_active": true, "kinetic_energy": "Y 94%"}, {"frequency_cm-1": 161, "symmetry": "B (⊥ b)", "relative_intensity": 0, "raman_active": true, "kinetic_energy": "Y 82%"}, {"frequency_cm-1": 166, "symmetry": "B (⊥ b)", "relative_intensity": 0, "raman_active": true, "kinetic_energy": "Y 77%, Gd 17%"}, {"frequency_cm-1": 167, "symmetry": "A (∥ b)", "relative_intensity": 0, "raman_active": true, "kinetic_energy": "Y 90%"}, {"frequency_cm-1": 169, "symmetry": "B (⊥ b)", "relative_intensity": 0, "raman_active": true, "kinetic_energy": "Y 92%"}, {"frequency_cm-1": 172, "symmetry": "A (∥ b)", "relative_intensity": 0, "raman_active": true, "kinetic_energy": "Y 89%"}, {"frequency_cm-1": 177, "symmetry": "B (⊥ b)", "relative_intensity": 0, "raman_active": true, "kinetic_energy": "Y 94%"}, {"frequency_cm-1": 178, "symmetry": "B (⊥ b)", "relative_intensity": 0, "raman_active": true, "kinetic_energy": "Y 96%"}, {"frequency_cm-1": 180, "symmetry": "A (∥ b)", "relative_intensity": 0, "raman_active": true, "kinetic_energy": "Y 93%"}, {"frequency_cm-1": 180, "symmetry": "B (⊥ b)", "relative_intensity": 0, "raman_active": true, "kinetic_energy": "Y 92%"}, {"frequency_cm-1": 188, "symmetry": "A (∥ b)", "relative_intensity": 0, "raman_active": true, "kinetic_energy": "Y 87%"}, {"frequency_cm-1": 189, "symmetry": "B (⊥ b)", "relative_intensity": 0, "raman_active": true, "kinetic_energy": "Y 90%"}, {"frequency_cm-1": 192, "symmetry": "A (∥ b)", "relative_intensity": 0, "raman_active": true, "kinetic_energy": "Y 92%"}, {"frequency_cm-1": 193, "symmetry": "A (∥ b)", "relative_intensity": 0, "raman_active": true, "kinetic_energy": "Y 90%"}, {"frequency_cm-1": 193, "symmetry": "B (⊥ b)", "relative_intensity": 0, "raman_active": true, "kinetic_energy": "Y 92%"}, {"frequency_cm-1": 222, "symmetry": "B (⊥ b)", "relative_intensity": 0, "raman_active": true, "kinetic_energy": "Y 77%"}, {"frequency_cm-1": 223, "symmetry": "A (∥ b)", "relative_intensity": 0, "raman_active": true, "kinetic_energy": "Y 82%"}, {"frequency_cm-1": 230, "symmetry": "A (∥ b)", "relative_intensity": 0, "raman_active": true, "kinetic_energy": "Y 88%"}, {"frequency_cm-1": 231, "symmetry": "B (⊥ b)", "relative_intensity": 0, "raman_active": true, "kinetic_energy": "Y 86%"}, {"frequency_cm-1": 232, "symmetry": "B (⊥ b)", "relative_intensity": 0, "raman_active": true, "kinetic_energy": "Y 83%"}, {"frequency_cm-1": 236, "symmetry": "B (⊥ b)", "relative_intensity": 1, "raman_active": true, "kinetic_energy": "Y 85%"}, {"frequency_cm-1": 236, "symmetry": "B (⊥ b)", "relative_intensity": 3, "raman_active": true, "kinetic_energy": "Y 82%, O 18%"}, {"frequency_cm-1": 236, "symmetry": "A (∥ b)", "relative_intensity": 0, "raman_active": true, "kinetic_energy": "Y 88%"}, {"frequency_cm-1": 236, "symmetry": "A (∥ b)", "relative_intensity": 0, "raman_active": true, "kinetic_energy": "Y 89%"}, {"frequency_cm-1": 238, "symmetry": "A (∥ b)", "relative_intensity": 1, "raman_active": true, "kinetic_energy": "Y 85%, O 15%"}, {"frequency_cm-1": 240, "symmetry": "B (⊥ b)", "relative_intensity": 0, "raman_active": true, "kinetic_energy": "Y 88%"}, {"frequency_cm-1": 240, "symmetry": "A (∥ b)", "relative_intensity": 0, "raman_active": true, "kinetic_energy": "Y 89%"}, {"frequency_cm-1": 288, "symmetry": "B (⊥ b)", "relative_intensity": 74, "raman_active": true, "kinetic_energy": "O 68%, Y 29%"}, {"frequency_cm-1": 289, "symmetry": "A (∥ b)", "relative_intensity": 88, "raman_active": true, "kinetic_energy": "O 80%, Y 20%", "motion": "stretches Y–O"}, {"frequency_cm-1": 290, "symmetry": "B (⊥ b)", "relative_intensity": 77, "raman_active": true, "kinetic_energy": "O 78%, Y 22%", "motion": "stretches Y–O"}, {"frequency_cm-1": 293, "symmetry": "B (⊥ b)", "relative_intensity": 14, "raman_active": true, "kinetic_energy": "Y 78%, O 21%"}, {"frequency_cm-1": 293, "symmetry": "A (∥ b)", "relative_intensity": 1, "raman_active": true, "kinetic_energy": "Y 90%"}, {"frequency_cm-1": 294, "symmetry": "B (⊥ b)", "relative_intensity": 6, "raman_active": true, "kinetic_energy": "Y 89%"}, {"frequency_cm-1": 306, "symmetry": "A (∥ b)", "relative_intensity": 2, "raman_active": true, "kinetic_energy": "O 91%", "motion": "stretches Y–O"}, {"frequency_cm-1": 310, "symmetry": "B (⊥ b)", "relative_intensity": 2, "raman_active": true, "kinetic_energy": "O 92%", "motion": "stretches Y–O"}, {"frequency_cm-1": 311, "symmetry": "B (⊥ b)", "relative_intensity": 1, "raman_active": true, "kinetic_energy": "O 93%", "motion": "stretches Y–O"}, {"frequency_cm-1": 314, "symmetry": "A (∥ b)", "relative_intensity": 0, "raman_active": true, "kinetic_energy": "O 92%"}, {"frequency_cm-1": 314, "symmetry": "B (⊥ b)", "relative_intensity": 26, "raman_active": true, "kinetic_energy": "O 82%, Y 18%", "motion": "stretches Y–O"}, {"frequency_cm-1": 315, "symmetry": "B (⊥ b)", "relative_intensity": 29, "raman_active": true, "kinetic_energy": "O 82%, Y 18%", "motion": "stretches Y–O"}, {"frequency_cm-1": 317, "symmetry": "A (∥ b)", "relative_intensity": 22, "raman_active": true, "kinetic_energy": "O 82%, Y 18%", "motion": "stretches Y–O"}, {"frequency_cm-1": 318, "symmetry": "A (∥ b)", "relative_intensity": 0, "raman_active": true, "kinetic_energy": "O 95%", "motion": "stretches Y–O"}, {"frequency_cm-1": 318, "symmetry": "B (⊥ b)", "relative_intensity": 0, "raman_active": true, "kinetic_energy": "O 94%", "motion": "stretches Y–O"}, {"frequency_cm-1": 320, "symmetry": "B (⊥ b)", "relative_intensity": 0, "raman_active": true, "kinetic_energy": "O 95%", "motion": "stretches Y–O"}, {"frequency_cm-1": 324, "symmetry": "A (∥ b)", "relative_intensity": 22, "raman_active": true, "kinetic_energy": "O 92%", "motion": "stretches Y–O"}, {"frequency_cm-1": 324, "symmetry": "B (⊥ b)", "relative_intensity": 36, "raman_active": true, "kinetic_energy": "O 90%", "motion": "stretches Y–O"}, {"frequency_cm-1": 325, "symmetry": "A (∥ b)", "relative_intensity": 16, "raman_active": true, "kinetic_energy": "O 94%", "motion": "stretches Y–O"}, {"frequency_cm-1": 325, "symmetry": "B (⊥ b)", "relative_intensity": 39, "raman_active": true, "kinetic_energy": "O 90%", "motion": "stretches Y–O"}, {"frequency_cm-1": 326, "symmetry": "A (∥ b)", "relative_intensity": 0, "raman_active": true, "kinetic_energy": "O 97%", "motion": "stretches Y–O"}, {"frequency_cm-1": 343, "symmetry": "B (⊥ b)", "relative_intensity": 0, "raman_active": true, "kinetic_energy": "O 96%", "motion": "stretches Y–O"}, {"frequency_cm-1": 344, "symmetry": "B (⊥ b)", "relative_intensity": 0, "raman_active": true, "kinetic_energy": "O 96%", "motion": "stretches Y–O"}, {"frequency_cm-1": 345, "symmetry": "A (∥ b)", "relative_intensity": 0, "raman_active": true, "kinetic_energy": "O 95%", "motion": "stretches Y–O"}, {"frequency_cm-1": 345, "symmetry": "B (⊥ b)", "relative_intensity": 0, "raman_active": true, "kinetic_energy": "O 95%"}, {"frequency_cm-1": 346, "symmetry": "A (∥ b)", "relative_intensity": 0, "raman_active": true, "kinetic_energy": "O 96%"}, {"frequency_cm-1": 346, "symmetry": "B (⊥ b)", "relative_intensity": 0, "raman_active": true, "kinetic_energy": "O 96%"}, {"frequency_cm-1": 351, "symmetry": "A (∥ b)", "relative_intensity": 0, "raman_active": true, "kinetic_energy": "O 95%", "motion": "stretches Y–O"}, {"frequency_cm-1": 352, "symmetry": "A (∥ b)", "relative_intensity": 0, "raman_active": true, "kinetic_energy": "O 95%", "motion": "stretches Y–O"}, {"frequency_cm-1": 355, "symmetry": "A (∥ b)", "relative_intensity": 0, "raman_active": true, "kinetic_energy": "O 93%"}, {"frequency_cm-1": 357, "symmetry": "B (⊥ b)", "relative_intensity": 98, "raman_active": true, "kinetic_energy": "O 88%", "motion": "stretches Y–O"}, {"frequency_cm-1": 359, "symmetry": "A (∥ b)", "relative_intensity": 100, "raman_active": true, "kinetic_energy": "O 88%", "motion": "stretches Y–O"}, {"frequency_cm-1": 359, "symmetry": "B (⊥ b)", "relative_intensity": 98, "raman_active": true, "kinetic_energy": "O 88%", "motion": "stretches Y–O"}, {"frequency_cm-1": 373, "symmetry": "B (⊥ b)", "relative_intensity": 0, "raman_active": true, "kinetic_energy": "O 92%", "motion": "stretches Y–O"}, {"frequency_cm-1": 373, "symmetry": "A (∥ b)", "relative_intensity": 0, "raman_active": true, "kinetic_energy": "O 92%", "motion": "stretches Y–O"}, {"frequency_cm-1": 375, "symmetry": "B (⊥ b)", "relative_intensity": 0, "raman_active": true, "kinetic_energy": "O 92%", "motion": "stretches Y–O"}, {"frequency_cm-1": 376, "symmetry": "A (∥ b)", "relative_intensity": 0, "raman_active": true, "kinetic_energy": "O 93%", "motion": "stretches Y–O"}, {"frequency_cm-1": 377, "symmetry": "A (∥ b)", "relative_intensity": 0, "raman_active": true, "kinetic_energy": "O 93%", "motion": "stretches Y–O"}, {"frequency_cm-1": 387, "symmetry": "A (∥ b)", "relative_intensity": 0, "raman_active": true, "kinetic_energy": "O 92%", "motion": "stretches Y–O"}, {"frequency_cm-1": 391, "symmetry": "A (∥ b)", "relative_intensity": 0, "raman_active": true, "kinetic_energy": "O 91%", "motion": "stretches Y–O"}, {"frequency_cm-1": 391, "symmetry": "B (⊥ b)", "relative_intensity": 0, "raman_active": true, "kinetic_energy": "O 95%", "motion": "stretches Y–O"}, {"frequency_cm-1": 392, "symmetry": "A (∥ b)", "relative_intensity": 0, "raman_active": true, "kinetic_energy": "O 94%", "motion": "stretches Y–O"}, {"frequency_cm-1": 393, "symmetry": "B (⊥ b)", "relative_intensity": 0, "raman_active": true, "kinetic_energy": "O 94%", "motion": "stretches Y–O"}, {"frequency_cm-1": 405, "symmetry": "B (⊥ b)", "relative_intensity": 3, "raman_active": true, "kinetic_energy": "O 98%"}, {"frequency_cm-1": 406, "symmetry": "A (∥ b)", "relative_intensity": 2, "raman_active": true, "kinetic_energy": "O 98%", "motion": "stretches Y–O"}, {"frequency_cm-1": 407, "symmetry": "B (⊥ b)", "relative_intensity": 3, "raman_active": true, "kinetic_energy": "O 98%", "motion": "stretches Y–O"}, {"frequency_cm-1": 419, "symmetry": "A (∥ b)", "relative_intensity": 0, "raman_active": true, "kinetic_energy": "O 97%", "motion": "stretches Y–O"}, {"frequency_cm-1": 430, "symmetry": "B (⊥ b)", "relative_intensity": 0, "raman_active": true, "kinetic_energy": "O 95%", "motion": "stretches Y–O"}, {"frequency_cm-1": 431, "symmetry": "A (∥ b)", "relative_intensity": 0, "raman_active": true, "kinetic_energy": "O 96%", "motion": "stretches Y–O"}, {"frequency_cm-1": 431, "symmetry": "B (⊥ b)", "relative_intensity": 0, "raman_active": true, "kinetic_energy": "O 96%", "motion": "stretches Y–O"}, {"frequency_cm-1": 434, "symmetry": "A (∥ b)", "relative_intensity": 0, "raman_active": true, "kinetic_energy": "O 95%", "motion": "stretches Y–O"}, {"frequency_cm-1": 448, "symmetry": "A (∥ b)", "relative_intensity": 2, "raman_active": true, "kinetic_energy": "O 98%", "motion": "stretches Y–O"}, {"frequency_cm-1": 449, "symmetry": "B (⊥ b)", "relative_intensity": 2, "raman_active": true, "kinetic_energy": "O 98%", "motion": "stretches Y–O"}, {"frequency_cm-1": 450, "symmetry": "B (⊥ b)", "relative_intensity": 3, "raman_active": true, "kinetic_energy": "O 98%", "motion": "stretches Y–O"}, {"frequency_cm-1": 459, "symmetry": "B (⊥ b)", "relative_intensity": 0, "raman_active": true, "kinetic_energy": "O 99%", "motion": "stretches Y–O"}, {"frequency_cm-1": 459, "symmetry": "A (∥ b)", "relative_intensity": 0, "raman_active": true, "kinetic_energy": "O 99%", "motion": "stretches Y–O"}, {"frequency_cm-1": 461, "symmetry": "B (⊥ b)", "relative_intensity": 0, "raman_active": true, "kinetic_energy": "O 99%", "motion": "stretches Y–O"}, {"frequency_cm-1": 475, "symmetry": "B (⊥ b)", "relative_intensity": 0, "raman_active": true, "kinetic_energy": "O 99%", "motion": "stretches Y–O"}, {"frequency_cm-1": 477, "symmetry": "A (∥ b)", "relative_intensity": 0, "raman_active": true, "kinetic_energy": "O 99%", "motion": "stretches Y–O"}, {"frequency_cm-1": 477, "symmetry": "B (⊥ b)", "relative_intensity": 0, "raman_active": true, "kinetic_energy": "O 99%", "motion": "stretches Y–O"}, {"frequency_cm-1": 510, "symmetry": "A (∥ b)", "relative_intensity": 0, "raman_active": true, "kinetic_energy": "O 95%", "motion": "stretches Y–O"}, {"frequency_cm-1": 527, "symmetry": "B (⊥ b)", "relative_intensity": 0, "raman_active": true, "kinetic_energy": "O 95%", "motion": "stretches Y–O"}, {"frequency_cm-1": 527, "symmetry": "A (∥ b)", "relative_intensity": 0, "raman_active": true, "kinetic_energy": "O 94%", "motion": "stretches Y–O"}, {"frequency_cm-1": 528, "symmetry": "B (⊥ b)", "relative_intensity": 0, "raman_active": true, "kinetic_energy": "O 95%", "motion": "stretches Y–O"}, {"frequency_cm-1": 554, "symmetry": "B (⊥ b)", "relative_intensity": 9, "raman_active": true, "kinetic_energy": "O 94%", "motion": "stretches Y–O"}, {"frequency_cm-1": 554, "symmetry": "B (⊥ b)", "relative_intensity": 8, "raman_active": true, "kinetic_energy": "O 94%", "motion": "stretches Y–O"}, {"frequency_cm-1": 555, "symmetry": "A (∥ b)", "relative_intensity": 9, "raman_active": true, "kinetic_energy": "O 94%", "motion": "stretches Y–O"}, {"frequency_cm-1": 561, "symmetry": "A (∥ b)", "relative_intensity": 0, "raman_active": true, "kinetic_energy": "O 100%", "motion": "stretches Y–O"}, {"frequency_cm-1": 566, "symmetry": "A (∥ b)", "relative_intensity": 0, "raman_active": true, "kinetic_energy": "O 100%", "motion": "stretches Y–O"}, {"frequency_cm-1": 568, "symmetry": "A (∥ b)", "relative_intensity": 0, "raman_active": true, "kinetic_energy": "O 100%", "motion": "stretches Y–O"}, {"frequency_cm-1": 582, "symmetry": "A (∥ b)", "relative_intensity": 0, "raman_active": true, "kinetic_energy": "O 95%", "motion": "stretches Y–O"}, {"frequency_cm-1": 583, "symmetry": "A (∥ b)", "relative_intensity": 0, "raman_active": true, "kinetic_energy": "O 95%", "motion": "stretches Y–O"}, {"frequency_cm-1": 589, "symmetry": "B (⊥ b)", "relative_intensity": 0, "raman_active": true, "kinetic_energy": "O 95%", "motion": "stretches Y–O"}, {"frequency_cm-1": 590, "symmetry": "B (⊥ b)", "relative_intensity": 0, "raman_active": true, "kinetic_energy": "O 96%", "motion": "stretches Y–O"}, {"frequency_cm-1": 591, "symmetry": "A (∥ b)", "relative_intensity": 0, "raman_active": true, "kinetic_energy": "O 96%", "motion": "stretches Y–O"}]}, "structure": {"cell": {"a": 15.011, "b": 10.625, "c": 10.62, "beta": 134.96}, "sites": [["Gd", "2a", 0, -0.0004, 0], ["Y", "2a", 0, 0.5005, 0], ["Y", "2b", 0, 0.4352, 0.5], ["Y", "2b", 0, 0.9353, 0.5], ["Y", "4c", 0.0329, 0.2183, 0.7827], ["Y", "4c", 0.0325, 0.7172, 0.283], ["Y", "4c", 0.2494, 0.2171, 0.7489], ["Y", "4c", 0.2494, 0.4675, 0.5315], ["Y", "4c", 0.2498, 0.4679, 0.0327], ["Y", "4c", 0.2496, 0.7183, 0.7494], ["O", "4c", 0.1091, 0.0878, 0.7074], ["O", "4c", 0.1093, 0.3479, 0.0111], ["O", "4c", 0.1092, 0.5879, 0.5111], ["O", "4c", 0.1108, 0.8459, 0.2106], ["O", "4c", 0.1194, 0.3164, 0.4789], ["O", "4c", 0.1202, 0.6197, 0.9797], ["O", "4c", 0.12, 0.8165, 0.7607], ["O", "4c", 0.1213, 0.1201, 0.264], ["O", "4c", 0.1521, 0.3586, 0.7819], ["O", "4c", 0.1514, 0.5764, 0.2813], ["O", "4c", 0.1515, 0.8585, 0.5218], ["O", "4c", 0.1532, 0.0789, 0.0223]], "relaxed_in": "r²SCAN", "starting_structure": "a guess, made by putting other elements into another crystal's structure, and relaxing or resizing it with learned potentials"}, "ground_state": {"method": "r²SCAN", "program": "dft", "energy_above_hull_meV_per_atom": 0, "magnetic_order": "ferromagnetic", "kind_of_order_is_decided_in_this_method": false}, "notes_on_the_results": {"notes": ["The second strongest line, at 357 cm⁻¹, is 98% as strong as the strongest, so a small error could make them change places.", "The Born charges, as means over directions and each element's atoms, are 3.70 for Gd, 3.66 for Y and −2.44 for O. A line's dipole needn't follow from the mean Born charges, since their principal values run from 2.87 to 4.24 for Y.", "The remaining notes are on the crystal's structure and ground state.", "The magnetic order is undecided, since the lowest states are too close to rank with confidence. The spins lie 9.2 Å or more apart and hardly couple, so they would be paramagnetic at all but the lowest temperatures."]}, "run_times": {"this_property": ["r²SCAN finite-difference Γ-point phonons with their ground state (40 atoms, 24 k-points, spin-polarised): 86 min on 16 vCPUs (AMD EPYC).", "r²SCAN single point with Berry-phase polarisation, 121 runs (40 atoms, 3×3×3 k-mesh, spin-polarised): 3.2 to 8.6 min each on 16 vCPUs (AMD EPYC), summing to 10 h.", "HSE06 single point (40 atoms, 4 k-points, spin-polarised): 2.5 min on 16 vCPUs (AMD EPYC).", "HSE06 DFPT permittivity and Born charges with their ground state (40 atoms, 4 k-points, spin-polarised): 24 min on 32 vCPUs (Intel Xeon).", "Together these used 196 vCPU-hours."]}}